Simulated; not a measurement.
{"formula": "CaPO3", "space_group": "P2_1/c", "property": "infrared spectrum", "method": {"name": "r²SCAN, from the harmonic vibrations at Γ and the Born charges", "program": "dft", "known_error": "In our tests of r²SCAN on 200 measured infrared and Raman lines of 41 crystals, half of the frequencies were within 1.6% and nine in ten within 7%, soft ones worst, but no intensity was compared with a measurement."}, "notes": ["By symmetry, the optical modes are 15Ag + 15Bg, seen in Raman spectra alone; and 14Au + 13Bu, seen in infrared spectra alone.", "Only a few kinds of bond are examined in naming a mode's motion, so it may also stretch others.", "The lines are at their harmonic, transverse frequencies. Stability away from Γ wasn't calculated. Intensities are areas, averaged over directions and for a mole of the formula as it's written. A relative one has the largest as 100, and is null where symmetry forbids the line. Brackets give the direction of the field that is absorbed. Only the main shares of the kinetic energy are given.", "The remaining notes are on the crystal's structure and ground state.", "The gap in r²SCAN is typically 20 to 30% too narrow, by our tests."], "structure": {"cell": {"a": 5.927, "b": 5.381, "c": 10.55, "beta": 114.09}, "sites": [["Ca", "4e", 0.2104, 0.0534, 0.1851], ["P", "4e", 0.3378, 0.5775, 0.417], ["O", "4e", 0.1836, 0.6944, 0.4877], ["O", "4e", 0.1801, 0.1284, 0.8204], ["O", "4e", 0.443, 0.7523, 0.3398]], "relaxed_in": "r²SCAN", "starting_structure": "a calculated one from the Alexandria database"}, "values": {"infrared_active_lines": 27, "strongest_line_cm-1": 1088, "its_intensity_km_per_mol": 687, "total_intensity_km_per_mol": 2776, "highest_polar_longitudinal_frequency_cm-1": 1172, "lines": [{"frequency_cm-1": 63, "symmetry": "Ag", "relative_intensity": null, "raman_active": true, "kinetic_energy": "O 61%, Ca 27%", "motion": "turns P₂O₆ groups"}, {"frequency_cm-1": 99, "symmetry": "Au (∥ b)", "relative_intensity": 0, "raman_active": false, "kinetic_energy": "O 40%, Ca 31%, P 30%", "motion": "shifts P₂O₆ groups"}, {"frequency_cm-1": 113, "symmetry": "Bg", "relative_intensity": null, "raman_active": true, "kinetic_energy": "O 71%", "motion": "turns P₂O₆ groups"}, {"frequency_cm-1": 115, "symmetry": "Bu (⊥ b)", "relative_intensity": 0, "raman_active": false, "kinetic_energy": "O 46%, P 39%", "motion": "shifts P₂O₆ groups"}, {"frequency_cm-1": 130, "symmetry": "Au (∥ b)", "relative_intensity": 0, "raman_active": false, "kinetic_energy": "O 60%, Ca 29%", "motion": "bends P₂O₆ groups"}, {"frequency_cm-1": 142, "symmetry": "Ag", "relative_intensity": null, "raman_active": true, "kinetic_energy": "O 56%, Ca 38%", "motion": "turns P₂O₆ groups"}, {"frequency_cm-1": 155, "symmetry": "Au (∥ b)", "relative_intensity": 1, "raman_active": false, "kinetic_energy": "O 75%, P 16%", "motion": "bends P₂O₆ groups"}, {"frequency_cm-1": 156, "symmetry": "Bg", "relative_intensity": null, "raman_active": true, "kinetic_energy": "O 48%, Ca 38%", "motion": "turns P₂O₆ groups"}, {"frequency_cm-1": 166, "symmetry": "Bg", "relative_intensity": null, "raman_active": true, "kinetic_energy": "O 48%, Ca 46%"}, {"frequency_cm-1": 170, "symmetry": "Bu (⊥ b)", "relative_intensity": 0, "raman_active": false, "kinetic_energy": "O 78%, Ca 20%", "motion": "bends P₂O₆ groups"}, {"frequency_cm-1": 175, "symmetry": "Au (∥ b)", "relative_intensity": 1, "raman_active": false, "kinetic_energy": "O 46%, Ca 44%"}, {"frequency_cm-1": 187, "symmetry": "Ag", "relative_intensity": null, "raman_active": true, "kinetic_energy": "Ca 64%, O 30%"}, {"frequency_cm-1": 197, "symmetry": "Ag", "relative_intensity": null, "raman_active": true, "kinetic_energy": "Ca 46%, O 41%"}, {"frequency_cm-1": 202, "symmetry": "Bg", "relative_intensity": null, "raman_active": true, "kinetic_energy": "Ca 77%, O 22%"}, {"frequency_cm-1": 209, "symmetry": "Bu (⊥ b)", "relative_intensity": 10, "raman_active": false, "kinetic_energy": "Ca 53%, O 42%"}, {"frequency_cm-1": 217, "symmetry": "Bu (⊥ b)", "relative_intensity": 9, "raman_active": false, "kinetic_energy": "O 65%, Ca 28%"}, {"frequency_cm-1": 229, "symmetry": "Au (∥ b)", "relative_intensity": 11, "raman_active": false, "kinetic_energy": "Ca 55%, O 28%, P 17%"}, {"frequency_cm-1": 233, "symmetry": "Bg", "relative_intensity": null, "raman_active": true, "kinetic_energy": "O 55%, Ca 34%"}, {"frequency_cm-1": 244, "symmetry": "Au (∥ b)", "relative_intensity": 0, "raman_active": false, "kinetic_energy": "O 63%, Ca 19%, P 18%"}, {"frequency_cm-1": 245, "symmetry": "Ag", "relative_intensity": null, "raman_active": true, "kinetic_energy": "Ca 54%, O 43%"}, {"frequency_cm-1": 258, "symmetry": "Bu (⊥ b)", "relative_intensity": 23, "raman_active": false, "kinetic_energy": "O 64%, Ca 32%"}, {"frequency_cm-1": 260, "symmetry": "Ag", "relative_intensity": null, "raman_active": true, "kinetic_energy": "Ca 57%, O 38%"}, {"frequency_cm-1": 266, "symmetry": "Bu (⊥ b)", "relative_intensity": 32, "raman_active": false, "kinetic_energy": "Ca 63%, O 26%"}, {"frequency_cm-1": 271, "symmetry": "Bg", "relative_intensity": null, "raman_active": true, "kinetic_energy": "O 58%, Ca 40%"}, {"frequency_cm-1": 277, "symmetry": "Au (∥ b)", "relative_intensity": 1, "raman_active": false, "kinetic_energy": "O 50%, Ca 48%"}, {"frequency_cm-1": 287, "symmetry": "Ag", "relative_intensity": null, "raman_active": true, "kinetic_energy": "O 86%", "motion": "bends P₂O₆ groups"}, {"frequency_cm-1": 315, "symmetry": "Au (∥ b)", "relative_intensity": 5, "raman_active": false, "kinetic_energy": "O 69%, Ca 27%", "motion": "bends P₂O₆ groups"}, {"frequency_cm-1": 323, "symmetry": "Bg", "relative_intensity": null, "raman_active": true, "kinetic_energy": "O 57%, Ca 27%, P 16%", "motion": "bends P₂O₆ groups"}, {"frequency_cm-1": 336, "symmetry": "Bg", "relative_intensity": null, "raman_active": true, "kinetic_energy": "O 78%", "motion": "bends P₂O₆ groups"}, {"frequency_cm-1": 338, "symmetry": "Ag", "relative_intensity": null, "raman_active": true, "kinetic_energy": "O 79%, P 18%", "motion": "bends P₂O₆ groups"}, {"frequency_cm-1": 339, "symmetry": "Bu (⊥ b)", "relative_intensity": 6, "raman_active": false, "kinetic_energy": "O 77%, Ca 17%", "motion": "bends P₂O₆ groups"}, {"frequency_cm-1": 380, "symmetry": "Ag", "relative_intensity": null, "raman_active": true, "kinetic_energy": "O 85%", "motion": "bends P₂O₆ groups"}, {"frequency_cm-1": 411, "symmetry": "Bg", "relative_intensity": null, "raman_active": true, "kinetic_energy": "O 75%", "motion": "bends P₂O₆ groups"}, {"frequency_cm-1": 445, "symmetry": "Au (∥ b)", "relative_intensity": 5, "raman_active": false, "kinetic_energy": "O 85%", "motion": "bends P₂O₆ groups"}, {"frequency_cm-1": 446, "symmetry": "Bu (⊥ b)", "relative_intensity": 2, "raman_active": false, "kinetic_energy": "O 81%, P 17%", "motion": "bends P₂O₆ groups"}, {"frequency_cm-1": 491, "symmetry": "Ag", "relative_intensity": null, "raman_active": true, "kinetic_energy": "O 74%, P 25%", "motion": "bends P₂O₆ groups"}, {"frequency_cm-1": 492, "symmetry": "Au (∥ b)", "relative_intensity": 1, "raman_active": false, "kinetic_energy": "O 82%, P 16%", "motion": "bends P₂O₆ groups"}, {"frequency_cm-1": 495, "symmetry": "Bg", "relative_intensity": null, "raman_active": true, "kinetic_energy": "O 76%, P 22%", "motion": "bends P₂O₆ groups"}, {"frequency_cm-1": 501, "symmetry": "Bu (⊥ b)", "relative_intensity": 8, "raman_active": false, "kinetic_energy": "O 80%, P 18%", "motion": "bends P₂O₆ groups"}, {"frequency_cm-1": 528, "symmetry": "Ag", "relative_intensity": null, "raman_active": true, "kinetic_energy": "O 73%, P 26%", "motion": "bends P₂O₆ groups"}, {"frequency_cm-1": 538, "symmetry": "Bg", "relative_intensity": null, "raman_active": true, "kinetic_energy": "O 76%, P 22%", "motion": "bends P₂O₆ groups"}, {"frequency_cm-1": 544, "symmetry": "Bu (⊥ b)", "relative_intensity": 48, "raman_active": false, "kinetic_energy": "O 53%, P 47%", "motion": "bends P₂O₆ groups"}, {"frequency_cm-1": 587, "symmetry": "Au (∥ b)", "relative_intensity": 13, "raman_active": false, "kinetic_energy": "O 56%, P 40%", "motion": "bends P₂O₆ groups"}, {"frequency_cm-1": 689, "symmetry": "Ag", "relative_intensity": null, "raman_active": true, "kinetic_energy": "P 51%, O 48%", "motion": "stretches P–P"}, {"frequency_cm-1": 691, "symmetry": "Bg", "relative_intensity": null, "raman_active": true, "kinetic_energy": "P 53%, O 47%", "motion": "stretches P–P"}, {"frequency_cm-1": 920, "symmetry": "Bu (⊥ b)", "relative_intensity": 29, "raman_active": false, "kinetic_energy": "O 92%", "motion": "stretches P–O symmetrically"}, {"frequency_cm-1": 929, "symmetry": "Au (∥ b)", "relative_intensity": 6, "raman_active": false, "kinetic_energy": "O 89%", "motion": "stretches P–O symmetrically"}, {"frequency_cm-1": 1020, "symmetry": "Ag", "relative_intensity": null, "raman_active": true, "kinetic_energy": "O 71%, P 29%", "motion": "stretches P–O"}, {"frequency_cm-1": 1023, "symmetry": "Bg", "relative_intensity": null, "raman_active": true, "kinetic_energy": "O 70%, P 30%", "motion": "stretches P–O"}, {"frequency_cm-1": 1047, "symmetry": "Ag", "relative_intensity": null, "raman_active": true, "kinetic_energy": "O 62%, P 38%", "motion": "stretches P–O antisymmetrically"}, {"frequency_cm-1": 1056, "symmetry": "Bg", "relative_intensity": null, "raman_active": true, "kinetic_energy": "O 62%, P 37%", "motion": "stretches P–O antisymmetrically"}, {"frequency_cm-1": 1057, "symmetry": "Bu (⊥ b)", "relative_intensity": 21, "raman_active": false, "kinetic_energy": "O 60%, P 40%", "motion": "stretches P–O antisymmetrically"}, {"frequency_cm-1": 1058, "symmetry": "Au (∥ b)", "relative_intensity": 71, "raman_active": false, "kinetic_energy": "O 60%, P 40%", "motion": "stretches P–O antisymmetrically"}, {"frequency_cm-1": 1086, "symmetry": "Ag", "relative_intensity": null, "raman_active": true, "kinetic_energy": "O 55%, P 45%", "motion": "stretches P–O antisymmetrically"}, {"frequency_cm-1": 1088, "symmetry": "Bu (⊥ b)", "relative_intensity": 100, "raman_active": false, "kinetic_energy": "O 55%, P 44%", "motion": "stretches P–O antisymmetrically"}, {"frequency_cm-1": 1103, "symmetry": "Bg", "relative_intensity": null, "raman_active": true, "kinetic_energy": "O 56%, P 44%", "motion": "stretches P–O antisymmetrically"}, {"frequency_cm-1": 1124, "symmetry": "Au (∥ b)", "relative_intensity": 0, "raman_active": false, "kinetic_energy": "O 56%, P 44%", "motion": "stretches P–O antisymmetrically"}]}, "ground_state": {"method": "r²SCAN", "program": "dft", "energy_above_hull_meV_per_atom": 107, "magnetic_order": "none"}, "notes_on_the_results": {"notes": ["The Born charges, as means over directions and each element's atoms, are 2.38 for Ca, 2.58 for P and −1.65 for O. A line's dipole needn't follow from the mean Born charges, since their principal values run from −2.64 to −0.93 for O."]}, "run_times": {"this_property": ["r²SCAN DFPT Γ-point phonons, permittivity and Born charges with their ground state (20 atoms, 36 k-points, further k-points of its own for the field's response): 28 s on 16 vCPUs (Intel Xeon)."]}}